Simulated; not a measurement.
{"formula": "V2AuN", "space_group": "R-3m", "property": "relaxed structure and formation energy", "method": {"name": "r²SCAN", "program": "our DFT code", "known_error": "On magnetic metals in our tests, it missed measured formation enthalpies by 0.08 eV per atom and volumes by 2% on average. Its competing phases and elements may have used any of our builds. Put on one zero, their energies agreed within 0.13 meV per atom in nine of ten, but about one magnetic run in fifty ended in another state."}, "notes": ["A learned potential took the relaxation's first steps, and DFT finished it. No distortion of lower symmetry was looked for, except any that an order of spins or orbitals brings, so the crystal may be unstable against one.", "The values with spin–orbit coupling rest on a further run, with no atom moved and the spins started along c. All the others leave it out. In our tests on six compounds, our DFT code and VASP differed by 0.01 eV per atom on average in the coupling's effect on the formation energy.", "The hull is built from a list of measured and predicted phases of these elements, in the same method. Most of those were relaxed by a learned potential and then loosely by DFT, which in a few left the potential's cell as it was.", "In our tests the cohesive energies of 22 transition metals missed by 0.4 eV per atom on average, and a compound carries its elements' errors in proportion.", "The states at the Fermi level are averaged over about 0.1 eV.", "The formation energy is relative to bcc V, fcc Au and N₂ molecules.", "Our list of phases has no other structure of this formula, so none was compared.", "r²SCAN can give a metal moments that are too large, or that the real one lacks, and can choose the wrong order."], "values": {"formation_energy_eV_per_atom": -0.748, "energy_above_hull_meV_per_atom": 72, "cohesive_energy_eV_per_atom": 5.14, "band_gap_eV": 0.0, "states_at_fermi_level_per_eV_per_atom": 0.42, "unenhanced_sommerfeld_coefficient_mJ_per_K2_per_mol_of_atoms": 0.99, "density_g_per_cm3": 10.52, "volume_Å3_per_atom": 12.35, "magnetic_order": "antiferromagnetic", "kind_of_order_is_decided_in_this_method": true, "net_moment_μB_per_formula_unit": 0.0, "formation_energy_with_spin_orbit_eV_per_atom": -0.762, "band_gap_with_spin_orbit_eV": 0.0, "states_at_fermi_level_with_spin_orbit_per_eV_per_atom": 0.41, "dimensions_of_bonding": 3, "is_polar": false, "nearest_neighbours_Å": {"V–N": 1.99, "V–Au": 2.82}, "neighbours": {"V": "3 N at 1.99 Å, 9 V (3 at 2.68 and 6 at 2.95 Å) and 3 Au at 2.82 Å", "Au": "6 V at 2.82 Å and 6 Au at 2.95 Å [cuboctahedron]", "N": "6 V at 1.99 Å [NV₆ octahedron, angles 84 to 96°]"}, "lowest_mixture_of_other_formulas": [{"formula": "V2N", "space_group": "P-31m", "share_of_atoms": 0.75, "formation_energy_eV_per_atom": -1.094, "structure_is_from": "the Materials Project"}, {"formula": "Au", "share_of_atoms": 0.25}], "energy_above_that_mixture_meV_per_atom": 72}, "structure": {"cell": {"a": 2.951, "c": 19.642}, "sites": [["V", "6c", 0, 0, 0.2192], ["Au", "3a", 0, 0, 0], ["N", "3b", 0, 0, 0.5]], "relaxed_in": "r²SCAN", "before_relaxation": {"source": "a calculated one from the Alexandria database", "space_group": "R-3m", "cell": {"a": 2.966, "c": 19.736}, "sites": [["V", "6c", 0, 0, 0.2186], ["Au", "3a", 0, 0, 0], ["N", "3b", 0, 0, 0.5]]}}, "notes_on_the_results": {"notes": ["Through its 3 N, V shares edges with 3 V, and corners with 9 V (V–N–V 96 to 180°). That count leaves out Au."]}, "run_times": {"relaxation_and_ground_state": ["The learned potential PET-OMat, first guess at the structure, which DFT may not use (4 atoms): 20 s on 4 vCPUs (AMD EPYC).", "Our DFT code, r²SCAN single point, 8 runs: from 5 s (4 atoms, 256 k-points, spin-polarised) to 12 s (8 atoms, 361 k-points, spin-polarised, light settings) on 4 vCPUs (AMD EPYC), summing to 64 s.", "Our DFT code, r²SCAN single point, 5 runs (8 atoms, spin-polarised): from 8 s (1,323 k-points) to 13 s (392 k-points, light settings) on 16 vCPUs (AMD EPYC), summing to 55 s.", "Our DFT code, r²SCAN relaxation, 2 runs (4 atoms, 800 k-points, 6 steps): 7 to 10 s each on 4 vCPUs (AMD EPYC).", "Our DFT code, r²SCAN relaxation, 2 runs: 10 s (8 atoms, 400 k-points, spin-polarised, 6 steps) and 14 s (4 atoms, 5,324 k-points, 5 steps) on 16 vCPUs (AMD EPYC).", "Our DFT code, r²SCAN single point with band energies (8 atoms, 1,323 k-points, bands at 196 k-points, spin-polarised): 14 s on 16 vCPUs (AMD EPYC).", "Our DFT code, r²SCAN single point with density of states (8 atoms, 200 k-points, 1,600-point k-mesh for the density of states, spin-polarised): 12 s on 16 vCPUs (AMD EPYC).", "Our DFT code, r²SCAN+SOC single point with density of states (8 atoms, 200 k-points, 1,600-point k-mesh for the density of states): 21 s on 16 vCPUs (AMD EPYC).", "Together these used 40 vCPU-minutes."]}}